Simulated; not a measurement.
{"formula": "Hf2ZrPt4Sb4", "space_group": "I-42m", "property": "refractive index and optical absorption", "method": {"name": "r²SCAN by independent particles, moved to HSE06's gap, without excitons, local fields, phonons or spin–orbit coupling", "program": "dft", "known_error": "In our tests on 54 crystals with direct gaps over 1.2 eV, it missed the refractive index measured below the gap by 3% on average, while Abbe numbers were about a quarter too high, and absorption near the edge was often only half the measured."}, "notes": ["If p, d or f levels of Pt and Sb form a band edge, spin–orbit coupling mixes them, which can brighten a weak or forbidden transition, though not one that parity forbids.", "The onsets share the error of HSE06's gap. In our tests on nine compounds of Pd, Pt or Ir without moments, none an oxide, fluoride or chloride, HSE06 missed the measured gap by 0.3 eV on average, either way.", "The remaining notes are on the crystal's structure and ground state.", "The gap in r²SCAN is typically 20 to 30% too narrow, by our tests.", "With spin–orbit coupling a gap in r²SCAN is usually too narrow, so it needn't be nearer the real one than the gap without."], "caution": "Some of these results are doubtful; see the notes after them.", "values": {"refractive_index_at_long_wavelengths": 3.84, "electronic_permittivity": 14.8, "refractive_index_at_589_nm": 5.14, "refractive_index_at_589_nm_by_polarisation": {"across c": 5.18, "along c": 5.05}, "birefringence_at_long_wavelengths": 0.06, "birefringence_at_589_nm": 0.128, "abbe_number": null, "onset_of_direct_absorption_at_1_per_μm_eV": 1.87, "onset_above_band_gap_eV": 0.4, "onset_of_direct_absorption_at_10_per_μm_eV": 2.02, "direct_absorption_at_589_nm_per_μm": 15, "efficiency_of_an_ideal_solar_cell_0.5_μm_thick_by_direct_absorption_percent": 19.4}, "structure": {"cell": {"a": 6.371, "c": 12.482}, "sites": [["Hf", "4d", 0, 0.5, 0.25], ["Zr", "2a", 0, 0, 0], ["Pt", "8i", 0.2358, 0.2358, 0.1321], ["Sb", "4c", 0, 0.5, 0], ["Sb", "4e", 0, 0, 0.2662]], "relaxed_in": "r²SCAN", "starting_structure": "a calculated one from the Open Quantum Materials Database"}, "ground_state": {"method": "r²SCAN", "program": "dft", "energy_above_hull_meV_per_atom": 0, "magnetic_order": "none"}, "notes_on_the_results": {"notes": ["Every transition is moved up by 0.27 eV, which makes the least direct gap 1.78 eV, as in HSE06. The band gap in HSE06 is 1.47 eV, and without phonons nothing is absorbed between the two.", "The transition across r²SCAN's least direct gap, at Γ, is forbidden or nearly so: its Kane energy 2|p|²/m is under 0.01 eV. The first transition at that point whose mean Kane energy is 1 eV or more lies 0.13 eV higher.", "The polarisations' onsets lie close together: their spread, from where one reaches 1 per μm to where all do, is 0.03 eV.", "Up to 9 eV, the mean ε₂, smoothed, has peaks of 27 at 2.9 eV and 10 at 6.8 eV.", "Light of 589 nm lies above the direct gap, so the index there is the real part of a complex one, which we haven't tested and which can change fast with the wavelength. The mean index rises by 0.2673 from 656 to 486 nm, for an Abbe number of 15.5, which doesn't count, since the crystal absorbs at or near those wavelengths.", "Sunlight (AM1.5G) offers 30.1 mA/cm² above the band gap of 1.47 eV, of which a film 500 nm thick on a mirror, with no reflection at its front, absorbs 18.2 by direct transitions. With only the radiative loss of a perfect absorber with that gap, a film's efficiency would be 19.4%. With so indirect a gap a real film also absorbs with a phonon's help, as silicon does, and could be far more efficient.", "Spin–orbit coupling, which is left out, narrows the least direct gap by 0.12 eV, and may move the onsets by as much."]}, "run_times": {"this_property": ["HSE06 single point with band energies (11 atoms, 75 k-points, bands at 7 k-points): 1.7 min on 16 vCPUs (AMD EPYC).", "r²SCAN single point with independent-particle optics, 2 runs (11 atoms, 75 k-points): 29 s (1 k-point for the optics, 54 empty bands) and 4.8 min (83 empty bands) on 4 vCPUs (AMD EPYC).", "Together these used 48 vCPU-minutes."]}}